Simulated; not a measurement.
{"formula": "Na2MnThSe4", "space_group": "P2/m", "property": "refractive index and optical absorption", "method": {"name": "r²SCAN+rVV10 by independent particles, moved to HSE06's gap, without excitons, local fields, phonons or spin–orbit coupling", "program": "dft", "known_error": "We have no test on magnets, and in our tests on 54 other crystals with direct gaps over 1.2 eV, it missed the refractive index measured below the gap by 3% on average."}, "notes": ["In a magnet one shift for all transitions is crude, and those within an ion's own shell, which colour many such crystals, are missing.", "The onsets share the error of HSE06's gap. In our tests on eight chalcogenides of divalent manganese, HSE06 missed the measured gap by 0.3 eV on average, and was about 1 eV too narrow in the one oxide.", "The remaining notes are on the crystal's structure and ground state.", "Without a U, the gap in r²SCAN+rVV10 of a compound with moments on an open d shell can be several times too narrow.", "r²SCAN+rVV10 can choose the wrong magnetic order, or give one to a crystal that really has none."], "caution": "Some of these results are doubtful; see the notes after them.", "structure": {"cell": {"a": 6.962, "b": 4.155, "c": 7.295, "beta": 109.17}, "sites": [["Na", "1a", 0, 0, 0], ["Na", "1e", 0.5, 0.5, 0], ["Mn", "1f", 0, 0.5, 0.5], ["Th", "1g", 0.5, 0, 0.5], ["Se", "2m", 0.2286, 0, 0.7229], ["Se", "2n", 0.2461, 0.5, 0.2613]], "relaxed_in": "r²SCAN+rVV10", "starting_structure": "a calculated one from the Alexandria database"}, "values": {"refractive_index_at_long_wavelengths": 2.44, "electronic_permittivity": 5.94, "refractive_index_at_589_nm": 2.62, "refractive_index_at_589_nm_by_polarisation": {"nearly perpendicular to the ab plane": 2.47, "along b": 2.68, "at 3° from a": 2.71}, "birefringence_at_long_wavelengths": 0.17, "birefringence_at_589_nm": 0.244, "abbe_number": null, "onset_of_direct_absorption_at_1_per_μm_eV": 2.68, "onset_above_band_gap_eV": 0.69, "onset_of_direct_absorption_at_10_per_μm_eV": 3.48, "direct_absorption_at_589_nm_per_μm": 0.0052, "efficiency_of_an_ideal_solar_cell_0.5_μm_thick_by_direct_absorption_percent": 7.6}, "ground_state": {"method": "r²SCAN+rVV10", "program": "dft", "energy_above_hull_meV_per_atom": 41, "magnetic_order": "antiferromagnetic"}, "notes_on_the_results": {"notes": ["Every transition is moved up by 0.54 eV, which makes the least direct gap 1.99 eV, as in HSE06. That is also its band gap.", "The transition across r²SCAN+rVV10's least direct gap is forbidden or nearly so: its Kane energy 2|p|²/m is under 0.01 eV. The first transition at that point whose mean Kane energy is 1 eV or more lies 1.75 eV higher.", "Direct absorption that is under 1 per μm, but can still matter in a thick piece, begins at the least direct gap of 1.99 eV.", "Some polarisation reaches 1 per μm at 2.58 eV, and at 2.81 eV all of them do, a spread of 0.23 eV. The first polarisation lies nearly perpendicular to the bc plane and the last nearly perpendicular to the ab plane, 74° apart.", "Up to 9 eV, the mean ε₂, smoothed by 0.1 eV, has peaks of 7.6 at 3.9 eV, 7.0 at 4.8 eV and 8.0 at 7.1 eV.", "Light of 589 nm lies above the direct gap, so the index there is the real part of a complex one, which we haven't tested and which can change fast with the wavelength. The mean index rises by 0.1941 from 656 to 486 nm, for an Abbe number of 8.4, which doesn't count, since the crystal absorbs at or near those wavelengths.", "Sunlight (AM1.5G) offers 14.8 mA/cm² above the band gap of 1.99 eV, of which a film 500 nm thick on a mirror, with no reflection at its front, absorbs 5.0. With only the radiative loss of a perfect absorber with that gap, a film's efficiency would be 7.6%."]}, "run_times": {"this_property": ["HSE06 single point with band energies (16 atoms, 20 k-points, bands at 7 k-points, spin-polarised): 29 s on 16 vCPUs (AMD EPYC).", "r²SCAN+rVV10 single point with independent-particle optics (16 atoms, 120 k-points, 60-point k-mesh for the optics, 216 bands, k·p interpolation between the k-points, spin-polarised): 2.9 min on 16 vCPUs (Intel Xeon).", "r²SCAN+rVV10 single point with independent-particle optics (16 atoms, 120 k-points, 1 k-point for the optics, 59 empty bands, spin-polarised): 39 s on 16 vCPUs (Intel Xeon).", "Together these used 64 vCPU-minutes."]}}